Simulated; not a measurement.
{"formula": "C7H5ClN2O", "space_group": "P2_1/c", "property": "relaxed structure and formation energy", "method": {"name": "r²SCAN+rVV10", "program": "dft", "known_error": "On molecular and organic crystals with hydrogen in our tests, none with a Hubbard U, it put 14 formation energies 0.1 eV per atom below their measured enthalpies, and made volumes 5% too small, on average. Its competing phases and elements may have used any of our builds. Put on one zero, their energies agreed within 0.13 meV per atom in nine of ten, but about one magnetic run in fifty ended in another state."}, "notes": ["The hull is built from a list of measured and predicted phases of these elements, in the same method. Most of those were relaxed by a learned potential and then loosely by DFT, which in a few left the potential's cell as it was.", "The formation energy leaves out zero-point energy, which matters with so much hydrogen, and in our tests those of compounds rich in N–H bonds lay 0.06 to 0.19 eV per atom below their measured enthalpies.", "The cohesive energy is relative to free atoms, and not to free molecules.", "An organic compound can lie far above the hull and still keep, since its bonds change only over high barriers.", "The groups are judged by their atoms' distances, and leave out bonds to metals.", "A label such as C1 counts that element's sites, in the structure's order.", "The formation energy is relative to graphite, H₂ molecules, O₂ molecules, N₂ molecules and Cl₂ molecules.", "Our list of phases has no other structure of this formula, so none was compared.", "In a crystal of molecules, the gap in r²SCAN+rVV10 was typically 35 to 45% narrower than by G₀W₀ in our tests."], "structure": {"cell": {"a": 9.281, "b": 3.67, "c": 19.954, "beta": 105.68}, "sites": [["C", "4e", 0.061, 0.182, 0.1186], ["C", "4e", 0.1005, 0.4351, 0.6877], ["C", "4e", 0.1675, 0.14, 0.0831], ["C", "4e", 0.2414, 0.5849, 0.7167], ["C", "4e", 0.294, 0.1301, 0.0065], ["C", "4e", 0.3083, 0.5145, 0.6115], ["C", "4e", 0.3484, 0.6317, 0.6803], ["H", "4e", 0.0474, 0.7001, 0.9055], ["H", "4e", 0.0219, 0.0918, 0.2187], ["H", "4e", 0.2419, 0.172, 0.4083], ["H", "4e", 0.4219, 0.1381, 0.9382], ["H", "4e", 0.4562, 0.7543, 0.7039], ["O", "4e", 0.1589, 0.2352, 0.0152], ["N", "4e", 0.3157, 0.1795, 0.9441], ["N", "4e", 0.3862, 0.5195, 0.5613], ["Cl", "4e", 0.2861, 0.7261, 0.8035]], "relaxed_in": "r²SCAN+rVV10", "before_relaxation": {"source": "a measured one from the Crystallography Open Database", "space_group": "P2_1/c", "cell": {"a": 9.44, "b": 3.739, "c": 20.082, "beta": 105.74}, "sites": [["C", "4e", 0.0654, 0.1915, 0.1171], ["C", "4e", 0.1034, 0.4269, 0.6858], ["C", "4e", 0.1705, 0.148, 0.0823], ["C", "4e", 0.2416, 0.5765, 0.7146], ["C", "4e", 0.2966, 0.1379, 0.0066], ["C", "4e", 0.3083, 0.5054, 0.6106], ["C", "4e", 0.3467, 0.6232, 0.6788], ["H", "4e", 0.0276, 0.7043, 0.9041], ["H", "4e", 0.0352, 0.0948, 0.2127], ["H", "4e", 0.2488, 0.2074, 0.4114], ["H", "4e", 0.4, 0.1183, 0.9359], ["H", "4e", 0.4396, 0.7295, 0.6997], ["O", "4e", 0.1627, 0.2435, 0.0145], ["N", "4e", 0.3175, 0.1887, 0.9442], ["N", "4e", 0.3863, 0.5105, 0.5606], ["Cl", "4e", 0.2841, 0.72, 0.8007]]}}, "values": {"formation_energy_eV_per_atom": -0.161, "energy_above_hull_meV_per_atom": 281, "cohesive_energy_eV_per_atom": 5.12, "band_gap_eV": 3.43, "gap_is_direct": false, "least_direct_gap_eV": 3.72, "density_g_per_cm3": 1.71, "volume_Å3_per_atom": 10.23, "magnetic_order": "none", "covalent_groups_of_non_metals_per_formula_unit": {"C7H5ClN2O": 1}, "dimensions_of_bonding": 0, "is_polar": false, "nearest_neighbours_Å": {"H–N": 1.01, "C–H": 1.08, "C–N": 1.31, "C–C": 1.37, "C–O": 1.37, "C–Cl": 1.75}, "neighbours": {"C1, C2 and C7": "1 H at 1.08 Å and 2 C at 1.37 to 1.40 Å (C–C–C 116 to 120°)", "C3": "2 C at 1.37 and 1.40 Å and 1 O at 1.38 Å", "C4": "2 C at 1.39 Å (124° apart) and 1 Cl at 1.75 Å", "C5": "2 N at 1.31 and 1.33 Å and 1 O at 1.37 Å", "C6": "1 N at 1.39 Å and 2 C at 1.39 and 1.40 Å", "H1, H2 and H5": "1 C at 1.08 Å", "H3": "1 N at 1.01 Å, facing 1 Cl at 2.67 Å (N–H···Cl 129°)", "H4": "1 N at 1.04 Å, facing 1 N at 1.83 Å (N–H···N 172°)", "O": "2 C at 1.37 and 1.38 Å (104° apart)", "N1": "2 H at 1.01 and 1.04 Å (119° apart) and 1 C at 1.33 Å", "N2": "2 C at 1.31 and 1.39 Å (104° apart)", "Cl": "1 C at 1.75 Å"}, "lowest_mixture_of_other_formulas": [{"formula": "NH4Cl", "space_group": "P-43m", "share_of_atoms": 0.375, "formation_energy_eV_per_atom": -0.706, "structure_is_from": "the Materials Project"}, {"formula": "C", "share_of_atoms": 0.375}, {"formula": "C3H3O3N3", "space_group": "C2/c", "share_of_atoms": 0.25, "formation_energy_eV_per_atom": -0.711, "structure_is_from": "the Materials Project"}], "energy_above_that_mixture_meV_per_atom": 281}, "measured": ["Measured at 120 K: a = 9.440 Å, b = 3.739 Å, c = 20.082 Å and β = 105.74° (Acta Crystallographica E, 2004; COD 2204380). The relaxed volume is 4.1% smaller. In the measured cell, the relaxed fractional coordinates put every atom but H within 0.07 Å of its measured place, and every H within 0.22 Å. A measured place of H is often rough, above all where it was found with X-rays, which hardly see H and put it too near the atom that it is bonded to."], "notes_on_the_results": {"notes": ["DFT reaches this structure both by itself and after a learned potential has taken the relaxation's first steps. No distortion of lower symmetry was looked for, except any that an order of spins or orbitals brings, so the crystal may be unstable against one.", "The strongest bonds, judged by their lengths, form separate C₇H₅ON₂Cl groups, and the shortest contact between those is H–N at 1.83 Å. Between atoms other than H it is N–N at 2.86 Å.", "No moments survive from a start with parallel spins.", "The band gap is indirect, from a point near k = (0.28, 0, 0.29) to a point near k = (0.5, 0.46, 0). The least direct gap lies at Γ. Here k is in the reciprocal axes of the conventional cell."]}, "run_times": {"relaxation_and_ground_state": ["The learned potential PET-MAD, first guess at the structure, which DFT may not use (64 atoms): 32 s on 4 vCPUs (AMD EPYC).", "r²SCAN+rVV10 single point, 2 runs (64 atoms, spin-polarised): 12 s (18 k-points) and 14 s (12 k-points) on 16 vCPUs (AMD EPYC).", "r²SCAN+rVV10 relaxation, 4 runs (64 atoms): from 11 s (18 k-points, 2 steps) to 26 s (12 k-points, 13 steps) on 16 vCPUs (AMD EPYC), summing to 83 s.", "r²SCAN+rVV10 single point with band energies, 3 runs (64 atoms, 18 k-points): from 14 s (bands at 38 k-points) to 17 s (bands at 67 k-points) on 16 vCPUs (AMD EPYC), summing to 47 s.", "Together these used 44 vCPU-minutes."]}}